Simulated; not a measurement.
{"title": "On GaN(0001), with three Cl for every four top Ga atoms, one Ga atom takes 2 HCOO in exchange for the surface's halide", "sort": "ligand exchange", "process": "A model of a step in thermal atomic layer etching. Materials and reagents are varied systematically, so this pair needn't be a known or workable etch.", "surface": "GaN(0001), with three Cl for every four top Ga atoms. The reacting atom is one of the top Ga atoms, chosen for its bonds to Cl. It starts with 3 N and 2 Cl as neighbours, of which no Cl is terminal.", "notation": "Each energy is that of its equation's right side less the left, so it's negative where energy is released. What isn't in square brackets is a gas.", "series": [{"series": "On chlorides, heavier halides and chlorinated surfaces, a metal atom takes 2 HCOO in exchange for the surface's halide", "what_changes": "the surface", "here": "GaN(0001), with three Cl for every four top Ga atoms"}, {"series": "On GaN(0001), with three Cl for every four top Ga atoms, one Ga atom takes 2 of an anionic ligand in exchange for the surface's halide", "what_changes": "the ligand", "here": "HCOO"}, {"series": "On GaN(0001), with three Cl for every four top Ga atoms, one Ga atom takes one HCOO after another", "what_changes": "their number", "here": 2}], "method": {"slab": "The slab was cut from the bulk crystal, with 4 bilayers, and H on three in four of the back's N atoms, which fills its bands. The lowest 2 bilayers and those H are held. For this record DFT relaxed all but the 57 held atoms of the slab's 114 (Ga₄₈N₄₈H₉Cl₉), in a periodic cell of 11.01 by 11.01 Å at 120° (1.05 nm²) that is 32.5 Å high.", "dft": "Plane-wave PAW DFT in our DFT code, with a cutoff of 570 eV (around which the plane waves fade out), a 2×2 mesh of k-points shifted from Γ by 0.5 and 0.5 of a step, Gaussian smearing of 0.02 eV and a dipole correction. Each gas is one molecule in a box, at the same cutoff. Structures were converged on r²SCAN+rVV10's own forces, to 0.03 eV/Å unless a doubt says otherwise, by our optimiser, in which a learned potential only chooses the next point. Each energy is then a single point with a search for lower electronic states, magnetic ones included. The values in HSE06-D3(BJ), rev-vdW-DF2, RPBE and ωB97M-V are such single points on r²SCAN+rVV10's structures, and not those methods' own minima or saddles. RPBE has no dispersion term, so can put a state that dispersion binds, as it does a large adsorbed molecule, far too high.", "search": "Each changed surface was searched with the potential PET-MAD-S 1.6, learned from r²SCAN without spin, with D3(BJ) added, in 144 to 624 relaxations from random starts, short hot dynamics, ligands placed anew and hops of anions. Only forms in which every ligand is whole and bonded to the reacting atom, and no other metal atom has moved by over 1.6 Å, were counted. Those counts include a deeper search, from new starts and with more moves of anions, for the surface with 2 HCOO on its Ga atom and 2 Cl fewer. More starts were then made from these states' forms and their relatives' (with other ligands, or more or fewer, on this slab or a like one), and most were first relaxed and ranked with a second learned potential. Such a start led DFT to the given form of [the surface with 2 HCOO on its Ga atom and 2 Cl fewer]. This record's counts and times leave out that ranking, and the starts that weren't kept. Molecules' shapes and spins were searched with the learned potential OrbMol-v2. DFT relaxed the lowest one or few of each, and its own lowest is given. A lower form may exist."}, "known_errors": ["This sort missed our check against the temperatures at which chlorosilanes and TiCl₄ begin to etch fluoride powders, which tests only an order. Over 17 cases, the energy of an atom's whole removal from one flat face in r²SCAN+rVV10 put 28 of 38 like pairs (74%) in the measured order, where the mark was 75% and chance gives 50%. Those cases rest on seven slabs, and no other ligand or sort of surface was tested.", "A search with twice the effort and another seed led DFT to a form of one of the changed surfaces over 0.1 eV lower in 11 of 46 repeated cases (by up to 1.33 eV). Those repeats were made without any deeper search. On halides, slabs with 1.5 to 2.1 times the atoms changed 12 cases' energies by 0.076 eV on average (2.1% of their mean size), and by at most 0.22. VASP, on the same structures and where it found the same total moments, changed 26 cases' energies by 0.035 eV on average (1.3% of their mean size), and by at most 0.18. A finer k-mesh changed 24 cases' energies by 0.007 eV on average (0.2% of their mean size), and by at most 0.08.", "With two or more ligands on the atom, one search alone can miss a far lower form. ", "Molecules and crystals passed our check of the changes between like cases, against measured or tabulated enthalpies, which include the vibrations that these energies lack. r²SCAN+rVV10's mean errors, with their shares of the enthalpies' mean size, were 0.17 eV (5%) for 19 sublimations of halides, 0.10 eV (9%) for 13 gaseous dimers and adducts, 0.31 eV (33%) for 9 gas reactions that each exchange two to four F for Cl (half of it from InF₃ alone) and 0.33 eV (35%) for 4 reactions that form gaseous acetylacetonates. In the first two groups its values mostly lie above the enthalpies. On r²SCAN+rVV10's structures the four shares were 4, 8, 50 and 52% in HSE06-D3(BJ); 11, 10, 39 and 46% in rev-vdW-DF2; 43, 42, 41 and 53% in RPBE; 4, 5, 35 and 24% in ωB97M-V.", "Energies are electronic ones, extrapolated to no smearing, with no zero-point, thermal or entropy terms and no spin–orbit coupling. They hold for this slab and coverage, and the slab's size wasn't varied for this case.", "These are differences between minima. No barrier was calculated, nor any decomposition of the ligands, and each gas is the one written molecule, though some would condense or form larger ones."], "doubts": ["The slab is undoped, so the field of the crystal's spontaneous polarisation isn't screened by carriers."], "values": [{"quantity": "energy to take up the last ligand from its acid", "definition": "[the surface with 1 HCOO on its Ga atom and 1 Cl fewer] + HCOOH → [the surface with 2 HCOO on its Ga atom and 2 Cl fewer] + HCl", "eV": {"r²SCAN+rVV10": 1.63, "HSE06-D3(BJ)": 1.76, "rev-vdW-DF2": 1.44, "RPBE": 1.42, "ωB97M-V": 1.67}, "agreement": "The 4 methods with dispersion agree on the sign, and span 0.32 eV, or 20% of r²SCAN+rVV10's value. RPBE, without dispersion, has the same sign as r²SCAN+rVV10."}], "notes": ["With 1 HCOO, 1 of the surface's own Cl has gone to a new site, and that state's energy includes this, on which the methods can differ much.", "In the search for the surface with 2 HCOO on its Ga atom and 2 Cl fewer, the learned potential met a form 2.21 eV below the given one, in which a ligand was no longer bonded to the reacting atom, and which DFT didn't calculate. That form was passed over, so the state may be metastable.", "With 2 HCOO, a ligand is mainly bonded to a neighbouring Ga atom."], "states": {"about": "All of these are r²SCAN+rVV10's, unless a key names another method. An atom's number is its place in the cell, and a bonded neighbour is any atom within about 1.3 times the sum of the covalent radii. A slab's gap and edges are those of the whole thin slab at its k-points, surface states and underside included, so they aren't the material's own. Those points omit Γ, so they can overstate even the slab's gap, and serve only to compare states. The dipole is the whole cell's, and is positive where its positive end is on top. Numbers differ from state to state. Positions are those of the reacting atom, its ligands and their bonded neighbours, or of the atoms around a vacancy, with the vacuum along +z.", "each": [{"state": "the starting surface", "formula": "Ga₄₈N₄₈H₉Cl₉", "bonded_neighbours_Å": {"Ga90": "N74 1.95, N78 1.97, N81 1.98, Cl111 2.58, Cl107 2.64"}, "bonds_that_tie_it_to_the_surface_Å": {"Ga90": [1.95, 1.97, 1.98, 2.58, 2.64]}, "bader_charges_e": {"Ga90": 1.68}, "gap_eV": {"r²SCAN+rVV10": 3.03, "HSE06-D3(BJ)": 3.75}, "band_edges_from_the_vacuum_eV": {"r²SCAN+rVV10": {"highest_filled": -7.92, "lowest_empty": -4.89}, "HSE06-D3(BJ)": {"highest_filled": -8.5, "lowest_empty": -4.75}}, "dipole_e_Å": -2.03, "positions_Å": "N74 3.71 -0.10 14.73; N78 3.63 3.10 14.79; N81 6.39 1.68 14.70; Ga90 4.57 1.50 15.44; Cl107 2.76 0.96 17.29; Cl111 6.00 0.35 17.26"}, {"state": "the surface with 1 HCOO on its Ga atom and 1 Cl fewer", "formula": "Ga₄₈CH₁₀N₄₈O₂Cl₈", "other_starts_relaxed_by_dft_lie_higher_by_eV": [0.0, 0.0, 0.09], "bonded_neighbours_Å": {"Ga90": "O114 1.89, N81 1.92, N74 1.92, N78 1.93"}, "bonds_that_tie_it_to_the_surface_Å": {"Ga90": [1.92, 1.92, 1.93]}, "ligands'_bonds_to_metal_atoms_Å": ["HCOO: O114–Ga90 1.89, O116–Ga91 1.92"], "rise_from_its_starting_place_Å": -0.17, "bader_charges_e": {"Ga90": 1.75, "O114": -1.26, "O116": -1.27, "sum over the ligands": -0.67}, "gap_eV": {"r²SCAN+rVV10": 2.59, "HSE06-D3(BJ)": 3.33}, "dipole_e_Å": -1.96}, {"state": "the surface with 2 HCOO on its Ga atom and 2 Cl fewer", "formula": "Ga₄₈C₂H₁₁N₄₈O₄Cl₇", "other_starts_relaxed_by_dft_lie_higher_by_eV": [1.51, 1.62, 1.62, 1.7, 1.81, 1.83, 1.89], "bonded_neighbours_Å": {"Ga90": "N78 1.95, N81 1.98, N74 1.99, O113 2.06"}, "bonds_that_tie_it_to_the_surface_Å": {"Ga90": [1.95, 1.98, 1.99]}, "ligands'_bonds_to_metal_atoms_Å": ["HCOO: O113–Ga87 2.04, O113–Ga90 2.06", "HCOO: O117–Ga90 2.45, O117–Ga91 1.92"], "rise_from_its_starting_place_Å": 0.01, "bader_charges_e": {"Ga90": 1.76, "O113": -1.25, "O115": -1.19, "O117": -1.27, "O119": -1.2, "sum over the ligands": -1.38}, "gap_eV": {"r²SCAN+rVV10": 2.58, "HSE06-D3(BJ)": 3.54}, "band_edges_from_the_vacuum_eV": {"r²SCAN+rVV10": {"highest_filled": -7.78, "lowest_empty": -5.2}, "HSE06-D3(BJ)": {"highest_filled": -8.61, "lowest_empty": -5.07}}, "dipole_e_Å": -2.2, "positions_Å": "N74 3.77 -0.03 14.66; N78 3.57 3.19 14.72; N81 6.37 1.66 14.79; Ga87 1.97 0.10 15.37; Ga90 4.50 1.64 15.45; Ga91 4.62 4.70 15.39; O113 3.07 1.04 16.80; C114 2.99 0.74 18.13; O115 2.17 -0.02 18.54; H116 3.75 1.26 18.72; O117 5.00 3.55 16.89; C118 4.89 3.73 18.22; O119 5.16 2.86 19.01; H120 4.51 4.72 18.51"}, {"state": "HCOOH", "formula": "CH₂O₂", "bonded_neighbours_Å": {"H1": "O2 0.97"}, "bader_charges_e": {"H1": 0.59, "O4": -1.21}}, {"state": "HCl", "formula": "HCl", "bonded_neighbours_Å": {"H1": "Cl2 1.28"}, "bader_charges_e": {"H1": 0.29, "Cl2": -0.29}}]}, "run_times": ["r²SCAN+rVV10 relaxation in our DFT code, with the learned potential PET-MAD choosing the steps, 13 runs (114 to 120 atoms): 104 to 304 s each on 16 vCPUs (AMD EPYC, AMD EPYC 9755, Intel Xeon).", "r²SCAN+rVV10 single point in our DFT code, with a search for lower electronic states, 13 runs (114 to 120 atoms): 182 to 590 s each on 16 vCPUs (AMD EPYC, AMD EPYC 9755, Intel Xeon, Intel Xeon 6975P-C).", "search for low forms with the learned potential PET-MAD and D3(BJ), 4 runs (114 to 120 atoms): 1,769 to 3,644 s each on 16 vCPUs (AMD EPYC).", "rev-vdW-DF2 single point in our DFT code, with a search for lower electronic states, 3 runs (114 to 120 atoms): 173 to 258 s each on 16 vCPUs (AMD EPYC 9755, Intel Xeon).", "RPBE single point in our DFT code, with a search for lower electronic states, 3 runs (114 to 120 atoms): 128 to 406 s each on 16 vCPUs (AMD EPYC, AMD EPYC 9755, Intel Xeon).", "HSE06-D3(BJ) single point in our DFT code, with a search for lower electronic states, 3 runs (114 to 120 atoms): 27 to 41 s each on one H100.", "ωB97M-V single point in our DFT code, with a search for lower electronic states, 3 runs (114 to 120 atoms): 75 to 77 s each on one H100.", "search for a molecule's low forms with the learned potential OrbMol-v2, 2 runs (2 to 5 atoms): 9 to 11 s each on 8 vCPUs (AMD EPYC).", "r²SCAN+rVV10 relaxation of a molecule in our DFT code, with the learned potential OrbMol-v2 choosing the steps, 2 runs (2 to 5 atoms): 13 to 16 s each on 16 vCPUs (AMD EPYC).", "r²SCAN+rVV10 single point of a molecule in our DFT code, with a search for lower electronic states, 2 runs (2 to 5 atoms): 37 to 40 s each on 8 vCPUs (AMD EPYC).", "rev-vdW-DF2 single point of a molecule in our DFT code, with a search for lower electronic states, 2 runs (2 to 5 atoms): 21 s each on 8 vCPUs (AMD EPYC).", "RPBE single point of a molecule in our DFT code, with a search for lower electronic states, 2 runs (2 to 5 atoms): 9 to 13 s each on 8 vCPUs (AMD EPYC).", "HSE06-D3(BJ) single point of a molecule in our DFT code, with a search for lower electronic states, 2 runs (2 to 5 atoms): 17 to 28 s each on 8 vCPUs (AMD EPYC).", "ωB97M-V single point of a molecule in our DFT code, with a search for lower electronic states, 2 runs (2 to 5 atoms): 60 to 72 s each on 8 vCPUs (AMD EPYC)."]}